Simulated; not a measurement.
{"formula": "K2HfF6", "space_group": "C2/c", "property": "Seebeck coefficient against doping and temperature", "of": {"carriers": "electrons"}, "method": {"name": "Boltzmann equation at a constant relaxation time, on HSE06's bands with spin–orbit coupling, as our own script fitted them to its levels and r²SCAN's", "program": "The DFT code and BoltzTraP2 26.3.1", "known_error": "In our only tests with gaps over 1 eV in r²SCAN, on three oxides and TiCoSb, whose gaps reach 2.2 eV, it fell short of all 14 measured coefficients, typically by a third."}, "notes": ["BoltzTraP2 interpolated the bands from 53 k-points that symmetry leaves distinct, and misses further points near the edges by about 1 meV.", "Each mass is that of one parabolic band with as many electrons and the same conductivity or Seebeck coefficient.", "The values without an axis are for grains of all orientations side by side. In so low a symmetry the axes are the conductivity's principal ones, which are found anew at each doping and temperature.", "While one sign of carrier conducts, the coefficient depends on how the relaxation time changes with energy, and not on its length. The second set of values has scattering in proportion to the density of states, which in doped crystals missed measurements by more, nearly always falling short, and sometimes had the wrong sign.", "The highest power factor is sought among the dopings of 10¹⁷ to 10²¹ per cm³ that give the coefficient the carriers' own sign, and leave the Fermi level within 0.5 eV of the gap.", "Doping only moves the Fermi level in the static crystal's bands, which is crude at 10²¹ per cm³. Phonon drag and polarons are left out, and whether the crystal can be so doped or so heated isn't calculated.", "The remaining notes are on the crystal's structure and ground state.", "The gap of a halide in r²SCAN is typically 25 to 35% too narrow, by our tests."], "structure": {"cell": {"a": 6.552, "b": 11.387, "c": 6.87, "beta": 90.95}, "sites": [["K", "8f", 0.021, 0.1561, 0.0024], ["Hf", "4e", 0, 0.4516, 0.25], ["F", "8f", 0.0337, 0.4011, 0.954], ["F", "8f", 0.1899, 0.3062, 0.2766], ["F", "8f", 0.2095, 0.0132, 0.2801]], "relaxed_in": "r²SCAN", "starting_structure": "a calculated one from the Materials Project"}, "values": {"net_doping_per_cm3": [1e+18, 1e+19, 1e+20, 1e+21], "seebeck_coefficient_microvolt_per_K": {"300 K": [-655, -457, -268, -121], "600 K": [-757, -558, -361, -172], "900 K": [-787, -589, -390, -192]}, "seebeck_coefficient_with_scattering_by_density_of_states_microvolt_per_K": {"300 K": [-564, -366, -177, -51], "600 K": [-693, -495, -300, -133], "900 K": [-750, -552, -355, -167]}, "seebeck_coefficient_by_axis_microvolt_per_K": {"best conducting": {"300 K": [-682, -484, -296, -147], "600 K": [-779, -581, -383, -190], "900 K": [-801, -603, -404, -203]}, "second": {"300 K": [-606, -408, -222, -41], "600 K": [-684, -486, -287, -84], "900 K": [-715, -517, -318, -113]}, "third": {"300 K": [-614, -416, -214, -30], "600 K": [-677, -478, -280, -76], "900 K": [-710, -512, -313, -108]}}, "conductivity_over_relaxation_time_1e18_per_ohm_m_s": {"300 K": [0.0064, 0.064, 0.6, 4.2], "600 K": [0.004, 0.039, 0.39, 3.4], "900 K": [0.003, 0.03, 0.3, 2.7]}, "conductivity_over_relaxation_time_by_axis_1e18_per_ohm_m_s": {"best conducting": {"300 K": [0.012, 0.12, 1.2, 9.7], "600 K": [0.0092, 0.091, 0.91, 8.5], "900 K": [0.0075, 0.075, 0.75, 7.1]}, "second": {"300 K": [0.0036, 0.036, 0.33, 1.5], "600 K": [0.0014, 0.014, 0.13, 0.84], "900 K": [0.00075, 0.0074, 0.072, 0.52]}, "third": {"300 K": [0.0036, 0.036, 0.32, 1.4], "600 K": [0.0013, 0.013, 0.12, 0.76], "900 K": [0.00068, 0.0068, 0.066, 0.47]}}, "fermi_level_above_the_conduction_band_bottom_eV": {"300 K": [-0.13, -0.07, -0.01, 0.07], "600 K": [-0.34, -0.22, -0.1, 0.03], "900 K": [-0.56, -0.38, -0.21, -0.01]}, "conductivity_mass_in_electron_masses": {"300 K": [4.4, 4.4, 4.7, 6.7], "600 K": [7.1, 7.1, 7.3, 8.4], "900 K": [9.4, 9.4, 9.5, 10]}, "seebeck_mass_in_electron_masses": {"300 K": [3.5, 3.5, 3.6, 4.5], "600 K": [3.8, 3.8, 3.8, 3.8], "900 K": [3.2, 3.2, 3.2, 3.0]}, "highest_power_factor_over_relaxation_time_1e10_W_per_m_K2_s": {"300 K": 6.3, "600 K": 10, "900 K": 9.9}, "doping_at_that_power_factor_per_cm3": {"300 K": 7e+20, "600 K": 9e+20, "900 K": 1e+21}, "seebeck_coefficient_at_that_power_factor_microvolt_per_K": {"300 K": -137, "600 K": -181, "900 K": -195}, "gap_of_these_bands_eV": 8.79}, "ground_state": {"method": "r²SCAN", "program": "dft", "energy_above_hull_meV_per_atom": 0, "magnetic_order": "none"}, "notes_on_the_results": {"notes": ["The bands are r²SCAN's, corrected by a fit to HSE06's own levels at 40 k-points. Near the edges the fit misses a point that is left out of it by about 1 meV, on average.", "The bands have a gap of 8.79 eV, against a gap of 7.17 eV in r²SCAN with spin–orbit coupling.", "Within 0.3 eV of their bottom, the conduction bands have minima at Γ (one valley) and at the zone-boundary point k = (0, 1, 0.5) (one valley, 0.28 eV higher). Here k is in the reciprocal axes of the conventional cell. Valleys with a barrier of under 15 meV between them count as one."]}, "run_times": {"this_property": ["r²SCAN+SOC single point with band energies, 4 runs (18 atoms, 36 k-points): from 10 s (bands at 10 k-points) to 25 s (bands at 45 k-points) on 16 vCPUs (AMD EPYC), summing to 70 s.", "Gaussian-process model of a hybrid's correction to the bands, 3 runs: 1 to 2 s each on 4 vCPUs (AMD EPYC), summing to 4 s.", "HSE06+SOC single point with band energies, 4 runs (18 atoms, 3×3×3 k-mesh, light settings): from 52 s (bands at 9 k-points) to 68 s (bands at 6 k-points) on 32 vCPUs (AMD EPYC), summing to 4.1 min.", "BoltzTraP2, band interpolation and Boltzmann transport (18 atoms, 19 bands, 53 irreducible k-points): 7 s on 4 vCPUs (AMD EPYC).", "BoltzTraP2, band interpolation and search for valleys (18 atoms, 19 bands, 53 irreducible k-points): 3 s on 4 vCPUs (AMD EPYC).", "Together these used 2.5 vCPU-hours."]}}